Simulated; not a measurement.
{"formula": "ZrVO4", "space_group": "I4_1/a", "property": "band gap", "method": {"name": "HSE06, without phonons or spin–orbit coupling", "program": "dft", "known_error": "In our tests on seven magnetic oxides of Ti or V, HSE06's gap was 0.9 to 2.2 eV wider than the measured one."}, "notes": ["HSE06 can hold up moments and open a false gap in a compound that is really a metal, as many with one d electron or a mixed valence are.", "Coordinates of k are in the reciprocal axes of the conventional cell.", "The remaining notes are on the crystal's structure and ground state.", "r²SCAN+U can choose the wrong magnetic order, or give one to a crystal that really has none.", "A U can give moments to a compound with one d electron that really has none, as it does the metal SrVO₃, and VO₂, whose ions really pair."], "caution": "The crystal's structure or ground state is in some doubt; see the notes after the results.", "structure": {"origin_choice": 2, "cell": {"a": 4.93, "c": 10.532}, "sites": [["Zr", "4a", 0, 0.25, 0.125], ["V", "4b", 0, 0.25, 0.625], ["O", "16f", 0.1773, 0.0194, 0.2927]], "relaxed_in": "r²SCAN+U (U = 1 eV on V)", "starting_structure": "a calculated one from the Alexandria database"}, "values": {"band_gap_eV": 2.17, "gap_type": "direct", "valence_top_at": "Γ", "conduction_bottom_at": "Γ", "least_direct_gap_eV": 2.17, "sizes_of_the_largest_moments_within_atomic_spheres_μB": {"V": 0.75}}, "ground_state": {"method": "r²SCAN+U", "program": "dft", "energy_above_hull_meV_per_atom": 29, "band_gap_eV": 0.64, "magnetic_order": "ferromagnetic", "kind_of_order_is_decided_in_this_method": false}, "notes_on_the_results": {"notes": ["Both edges belong to the majority spin.", "The conduction bands are as low at a point near k = (0, 0, 0.67), to within 0.01 eV.", "The remaining notes are on the crystal's structure and ground state.", "Another structure of this formula, one from Alexandria in space group P2/c, lies 23 meV per atom below the crystal.", "The magnetic order is undecided, since the lowest states are too close to rank with confidence.", "The gap depends on the order: in r²SCAN+U and on the same k-points, another state, with opposed spins and no net moment, has a gap that is 0.26 eV wider."]}, "run_times": {"this_property": ["HSE06 single point with band energies (12 atoms, 75 k-points, bands at 2 k-points, spin-polarised): 30 s on 16 vCPUs (AMD EPYC)."]}}